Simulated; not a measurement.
{"formula": "HfTa2Ru3", "space_group": "P4/mmm", "property": "Mössbauer parameters", "of": {"nucleus": "99Ru"}, "method": {"name": "r²SCAN", "program": "dft", "known_error": "In our tests its isomer shifts missed 11 measured ones by 0.06 mm/s on average, of a range of 1.9."}, "notes": ["The parameters are for atoms at rest. Velocities are for the γ ray of 89.4 keV. The coupling is eQVzz, for the excited level's tabulated quadrupole moment Q of +231 mb (Stone, IAEA, INDC(NDS)-0833, 2021). A site's number counts its element's sites in the structure's order.", "The hyperfine field rests on the calculated magnetic order, leaves out its orbital and dipolar parts, which can be as large, and isn't given as a value. In our tests on two oxides, with parallel spins, it was 0.9 and 2.9 times the measured one.", "The isomer shift is against Ru metal, from the density at the nucleus by a straight line that is fitted to the measured shifts of 11 sites. Four of those are complex ions, which we calculated in salts of our own choice. We haven't compared this nucleus's calculated couplings with measured ones.", "Spin–orbit coupling is left out, which can move the gradients at and beside Hf and Ta. In our tests it moved some heavy elements' by next to nothing, and Bi's in Bi₂Se₃ by over half.", "The gradients are those of the magnetic state, whose order, uneven filling of the orbitals or slight distortion can give a site a gradient or an asymmetry that the structure's symmetry forbids.", "The remaining notes are on the crystal's structure and ground state.", "The magnetic orders were compared without spin–orbit coupling, which is strong on Ru, and can change which is lowest.", "r²SCAN can give a metal moments that are too large, or that the real one lacks, and can choose the wrong order."], "caution": "The crystal's structure or ground state is in some doubt; see the notes after the results.", "structure": {"cell": {"a": 3.172, "c": 9.608}, "sites": [["Hf", "1a", 0, 0, 0], ["Ta", "2g", 0, 0, 0.3362], ["Ru", "1d", 0.5, 0.5, 0.5], ["Ru", "2h", 0.5, 0.5, 0.1733]], "relaxed_in": "r²SCAN", "starting_structure": "a calculated one from the Alexandria database"}, "values": {"sites": {"Ru1": {"isomer_shift_mm_per_s": 0.0, "quadrupole_coupling_mm_per_s": -0.09, "Vzz_1e21_V_per_m2": -1.22, "asymmetry": 0, "Vzz_axis": "along c", "contact_hyperfine_field_T": null}, "Ru2": {"isomer_shift_mm_per_s": -0.06, "quadrupole_coupling_mm_per_s": 0.08, "Vzz_1e21_V_per_m2": 0.98, "asymmetry": 0, "Vzz_axis": "along c", "contact_hyperfine_field_T": null}}, "mean_isomer_shift_mm_per_s": -0.04}, "ground_state": {"method": "r²SCAN", "program": "dft", "energy_above_hull_meV_per_atom": 67, "magnetic_order": "ferromagnetic", "kind_of_order_is_decided_in_this_method": false}, "notes_on_the_results": {"notes": ["At Ru1, a coarser mesh of k-points changes the quadrupole coupling by 0.01 mm/s.", "At Ru1 the calculation gives a contact hyperfine field of +9.9 T, counted as positive along the crystal's net spin moment.", "At Ru2, a coarser mesh of k-points changes the quadrupole coupling by 0.01 mm/s.", "At Ru2 the calculation gives a contact hyperfine field of +0.5 T, counted as positive along the crystal's net spin moment.", "By Löwdin's projections, Ru1's d orbitals hold 7.34 electrons, and dxy + dx²−y² − (dxz + dyz)/2 − dz² is −0.01, with z along the axis of Vzz; Ru2's d orbitals hold 7.38 electrons, and dxy + dx²−y² − (dxz + dyz)/2 − dz² is −0.02, with z along the axis of Vzz. These counts move charge from anions to cations, so they compare only between sites with like neighbours, and to about 0.03 electron. A positive imbalance makes Vzz more positive, but uneven p orbitals, which aren't counted, often outweigh it.", "The remaining notes are on the crystal's structure and ground state.", "The magnetic order is undecided, since the lowest states are too close to rank with confidence."]}, "run_times": {"this_property": ["r²SCAN single point with electric field gradients, 2 runs (6 atoms, spin-polarised): 18 s (1,960 k-points) and 65 s (3,888 k-points) on 16 vCPUs.", "r²SCAN single point (6 atoms, 1,024 k-points, spin-polarised): 68 s on 4 vCPUs (Intel Xeon).", "Together these used 27 vCPU-minutes."]}}